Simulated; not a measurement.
{"material": "amorphous Ti₀.₈Zr₀.₂O₁.₂₂N₀.₅₂ on 4H-SiC", "family": "amorphous insulators on GaN and silicon carbide", "design": {"channel": "4H-SiC", "host": "Ti", "guest": "Zr", "share": 0.2, "nitrogen": 0.3}, "what": "one periodic stack of amorphous Ti₀.₈Zr₀.₂O₁.₂₂N₀.₅₂ and 4H-SiC(0001), with two interfaces", "formula": "Ti29Zr7C120H24N22O51Si120", "method": "Quenched from the melt with the learned potential PET-MAD, and partly relaxed in r²SCAN with the channel's inner planes held. The barriers use this stack's line-up, HSE06 edges for the channel, and dielectric-dependent PBE0 edges for the vibrating glass. The channel is two mirrored halves, whose backs are capped with hydrogen and face each other across a gap.", "check_against_measurements": {"summary": "Barriers for holes were compared with 18 photoemission values from three groups, mostly of simple oxides on GaN. A change of insulator within one group's values was 0.63 eV off, against 1.03 eV for predicting no change, but among the metal oxides alone it was hardly better than predicting no change. Barriers for electrons failed the same check (1.6 eV off, no better than no change), and oxynitrides, the interface's own dipole and the other properties are unchecked.", "properties": {"barrier for holes": {"bar": "missed, with an error in a change of 0.63 eV, where 0.5 was allowed and predicting no change gives 1.03", "least_change_taken_as_resolved": "0.65 eV"}}, "failed": {"barrier for electrons": "an error in a change of 1.63 eV, against a bar of 0.50 and 1.60 for predicting no change"}}, "known_limit": "Against 12 measured cases on GaN and SiC, ten of this method's conduction edges were within about 0.8 eV, as often high as low. MgO's was about 3 eV too low, and that of an oxide of Al and Ti 1.5 eV too high. So a change in the barrier for electrons between insulators was no better than predicting none.", "caveats": ["By our own rule, a cell is partly crystallised if its cations' strongest Bragg peak is over half a perfect crystal's. Glassy ones have 0.15 to 0.4 of it, and some lie between.", "The hybrid's gaps of these glasses can miss those of real films by about 2 eV either way. Silica's is 9.9 eV against a measured 8.9 (Afanas'ev and Stesmans, 2000), and MgO's barriers on GaN are 2.3 eV for holes and 0.1 for electrons, against a measured 1.2 and 2.8 (Supardan and colleagues, 2019)."], "quench_ps": 13.8, "partly_crystallised": false, "strongest_bragg_peak_of_the_cations": 0.376, "barriers_ev": {"electrons": -0.828, "holes": 0.953}, "r2scan_gap_at_one_k_point_ev": 1.502, "largest_force_left_ev_angstrom": 0.175, "structure_from_learned_potential": {"lattice_angstrom": [[9.228, 5.328, 0.0], [-9.228, 5.328, 0.0], [0.0, 0.0, 43.111]], "sites_fractional": [["Si", 0.9966, 0.4982, 0.636], ["Si", 0.1655, 0.8367, 0.6362], ["Si", 0.9995, 0.0016, 0.6363], ["Si", 0.1665, 0.334, 0.6345], ["Si", 0.3321, 0.6697, 0.6346], ["Si", 0.3331, 0.1679, 0.6359], ["Si", 0.5015, 0.5034, 0.6351], ["Si", 0.6642, 0.8392, 0.6367], ["Si", 0.4988, 0.0054, 0.6359], ["Si", 0.6672, 0.3367, 0.636], ["Si", 0.8309, 0.6675, 0.6356], ["Si", 0.8294, 0.1677, 0.6367], ["C", 0.1637, 0.6672, 0.6221], ["C", 0.3324, 0.0015, 0.6208], ["C", 0.1663, 0.1677, 0.6211], ["C", 0.334, 0.5024, 0.6206], ["C", 0.498, 0.8373, 0.6213], ["C", 0.5002, 0.3362, 0.6214], ["C", 0.6656, 0.6715, 0.6216], ["C", 0.8326, 0.0027, 0.6221], ["C", 0.666, 0.1697, 0.6209], ["C", 0.833, 0.5019, 0.6209], ["C", 0.9977, 0.834, 0.6214], ["C", 0.9983, 0.3325, 0.6215], ["Si", 0.1658, 0.6668, 0.5777], ["Si", 0.3333, 0.0003, 0.5774], ["Si", 0.1665, 0.1666, 0.5774], ["Si", 0.3337, 0.5003, 0.577], ["Si", 0.4997, 0.8343, 0.5774], ["Si", 0.5001, 0.3337, 0.5775], ["Si", 0.6665, 0.6678, 0.5775], ["Si", 0.8332, 0.0005, 0.5778], ["Si", 0.6665, 0.1672, 0.5774], ["Si", 0.8333, 0.5002, 0.5774], ["Si", 0.9995, 0.8334, 0.5776], ["Si", 0.9992, 0.3327, 0.5775], ["C", 0.1667, 0.5, 0.5628], ["C", 0.3333, 0.8333, 0.5628], ["C", 0.1667, 1.0, 0.5628], ["C", 0.3333, 0.3333, 0.5628], ["C", 0.5, 0.6667, 0.5628], ["C", 0.5, 0.1667, 0.5628], ["C", 0.6667, 0.5, 0.5628], ["C", 0.8333, 0.8333, 0.5628], ["C", 0.6667, 1.0, 0.5628], ["C", 0.8333, 0.3333, 0.5628], ["C", 0.0, 0.6667, 0.5628], ["C", 0.0, 0.1667, 0.5628], ["Si", 0.1667, 0.5, 0.5189], ["Si", 0.3333, 0.8333, 0.5189], ["Si", 0.1667, 1.0, 0.5189], ["Si", 0.3333, 0.3333, 0.5189], ["Si", 0.5, 0.6667, 0.5189], ["Si", 0.5, 0.1667, 0.5189], ["Si", 0.6667, 0.5, 0.5189], ["Si", 0.8333, 0.8333, 0.5189], ["Si", 0.6667, 1.0, 0.5189], ["Si", 0.8333, 0.3333, 0.5189], ["Si", 0.0, 0.6667, 0.5189], ["Si", 0.0, 0.1667, 0.5189], ["C", 0.1667, 0.6667, 0.5042], ["C", 0.3333, 0.0, 0.5042], ["C", 0.1667, 0.1667, 0.5042], ["C", 0.3333, 0.5, 0.5042], ["C", 0.5, 0.8333, 0.5042], ["C", 0.5, 0.3333, 0.5042], ["C", 0.6667, 0.6667, 0.5042], ["C", 0.8333, 0.0, 0.5042], ["C", 0.6667, 0.1667, 0.5042], ["C", 0.8333, 0.5, 0.5042], ["C", 0.0, 0.8333, 0.5042], ["C", 0.0, 0.3333, 0.5042], ["Si", 0.1667, 0.6667, 0.4604], ["Si", 0.3333, 0.0, 0.4604], ["Si", 0.1667, 0.1667, 0.4604], ["Si", 0.3333, 0.5, 0.4604], ["Si", 0.5, 0.8333, 0.4604], ["Si", 0.5, 0.3333, 0.4604], ["Si", 0.6667, 0.6667, 0.4604], ["Si", 0.8333, 0.0, 0.4604], ["Si", 0.6667, 0.1667, 0.4604], ["Si", 0.8333, 0.5, 0.4604], ["Si", 0.0, 0.8333, 0.4604], ["Si", 0.0, 0.3333, 0.4604], ["C", 1.0, 0.5, 0.446], ["C", 0.1667, 0.8333, 0.446], ["C", 0.0, 0.0, 0.446], ["C", 0.1667, 0.3333, 0.446], ["C", 0.3333, 0.6667, 0.446], ["C", 0.3333, 0.1667, 0.446], ["C", 0.5, 0.5, 0.446], ["C", 0.6667, 0.8333, 0.446], ["C", 0.5, 1.0, 0.446], ["C", 0.6667, 0.3333, 0.446], ["C", 0.8333, 0.6667, 0.446], ["C", 0.8333, 0.1667, 0.446], ["Si", 1.0, 0.5, 0.4021], ["Si", 0.1667, 0.8333, 0.4021], ["Si", 0.0, 0.0, 0.4021], ["Si", 0.1667, 0.3333, 0.4021], ["Si", 0.3333, 0.6667, 0.4021], ["Si", 0.3333, 0.1667, 0.4021], ["Si", 0.5, 0.5, 0.4021], ["Si", 0.6667, 0.8333, 0.4021], ["Si", 0.5, 1.0, 0.4021], ["Si", 0.6667, 0.3333, 0.4021], ["Si", 0.8333, 0.6667, 0.4021], ["Si", 0.8333, 0.1667, 0.4021], ["C", 0.1667, 0.6667, 0.3874], ["C", 0.3333, 0.0, 0.3874], ["C", 0.1667, 0.1667, 0.3874], ["C", 0.3333, 0.5, 0.3874], ["C", 0.5, 0.8333, 0.3874], ["C", 0.5, 0.3333, 0.3874], ["C", 0.6667, 0.6667, 0.3874], ["C", 0.8333, 0.0, 0.3874], ["C", 0.6667, 0.1667, 0.3874], ["C", 0.8333, 0.5, 0.3874], ["C", 0.0, 0.8333, 0.3874], ["C", 0.0, 0.3333, 0.3874], ["H", 0.1667, 0.6667, 0.3626], ["H", 0.3333, 0.0, 0.3626], ["H", 0.1667, 0.1667, 0.3626], ["H", 0.3333, 0.5, 0.3626], ["H", 0.5, 0.8333, 0.3626], ["H", 0.5, 0.3333, 0.3626], ["H", 0.6667, 0.6667, 0.3626], ["H", 0.8333, 0.0, 0.3626], ["H", 0.6667, 0.1667, 0.3626], ["H", 0.8333, 0.5, 0.3626], ["H", 0.0, 0.8333, 0.3626], ["H", 0.0, 0.3333, 0.3626], ["Si", 0.9988, 0.4985, 0.9994], ["Si", 0.1682, 0.8348, 0.0005], ["Si", 0.9994, 0.9955, 0.9994], ["Si", 0.1661, 0.3334, 0.9996], ["Si", 0.3366, 0.6664, 0.9998], ["Si", 0.3342, 0.1684, 0.9995], ["Si", 0.4997, 0.4979, 0.9999], ["Si", 0.6676, 0.8331, 0.9994], ["Si", 0.5015, 0.0019, 0.0009], ["Si", 0.6698, 0.3328, 0.9988], ["Si", 0.8349, 0.6652, 0.9988], ["Si", 0.8353, 0.1659, 0.9992], ["C", 0.1673, 0.6658, 0.0132], ["C", 0.3343, 0.0013, 0.0148], ["C", 0.1659, 0.1659, 0.0138], ["C", 0.3333, 0.4987, 0.0148], ["C", 0.5018, 0.8345, 0.0144], ["C", 0.5027, 0.3328, 0.0141], ["C", 0.6675, 0.6662, 0.0134], ["C", 0.8338, 0.9991, 0.0141], ["C", 0.6693, 0.167, 0.0143], ["C", 0.8338, 0.4992, 0.0143], ["C", 0.0003, 0.831, 0.0149], ["C", 0.0001, 0.3331, 0.0143], ["Si", 0.1664, 0.6662, 0.0579], ["Si", 0.3333, 0.0004, 0.0585], ["Si", 0.1665, 0.1666, 0.058], ["Si", 0.3332, 0.4996, 0.0584], ["Si", 0.5006, 0.8336, 0.0583], ["Si", 0.5006, 0.3332, 0.0581], ["Si", 0.667, 0.6667, 0.0579], ["Si", 0.8333, 0.9999, 0.0581], ["Si", 0.6674, 0.167, 0.0582], ["Si", 0.8333, 0.4999, 0.0581], ["Si", 0.9999, 0.8328, 0.0583], ["Si", 0.9999, 0.3332, 0.0582], ["C", 0.1667, 0.5, 0.0729], ["C", 0.3333, 0.8333, 0.0729], ["C", 0.1667, 1.0, 0.0729], ["C", 0.3333, 0.3333, 0.0729], ["C", 0.5, 0.6667, 0.0729], ["C", 0.5, 0.1667, 0.0729], ["C", 0.6667, 0.5, 0.0729], ["C", 0.8333, 0.8333, 0.0729], ["C", 0.6667, 1.0, 0.0729], ["C", 0.8333, 0.3333, 0.0729], ["C", 0.0, 0.6667, 0.0729], ["C", 0.0, 0.1667, 0.0729], ["Si", 0.1667, 0.5, 0.1168], ["Si", 0.3333, 0.8333, 0.1168], ["Si", 0.1667, 1.0, 0.1168], ["Si", 0.3333, 0.3333, 0.1168], ["Si", 0.5, 0.6667, 0.1168], ["Si", 0.5, 0.1667, 0.1168], ["Si", 0.6667, 0.5, 0.1168], ["Si", 0.8333, 0.8333, 0.1168], ["Si", 0.6667, 1.0, 0.1168], ["Si", 0.8333, 0.3333, 0.1168], ["Si", 0.0, 0.6667, 0.1168], ["Si", 0.0, 0.1667, 0.1168], ["C", 0.1667, 0.6667, 0.1314], ["C", 0.3333, 0.0, 0.1314], ["C", 0.1667, 0.1667, 0.1314], ["C", 0.3333, 0.5, 0.1314], ["C", 0.5, 0.8333, 0.1314], ["C", 0.5, 0.3333, 0.1314], ["C", 0.6667, 0.6667, 0.1314], ["C", 0.8333, 0.0, 0.1314], ["C", 0.6667, 0.1667, 0.1314], ["C", 0.8333, 0.5, 0.1314], ["C", 0.0, 0.8333, 0.1314], ["C", 0.0, 0.3333, 0.1314], ["Si", 0.1667, 0.6667, 0.1752], ["Si", 0.3333, 0.0, 0.1752], ["Si", 0.1667, 0.1667, 0.1752], ["Si", 0.3333, 0.5, 0.1752], ["Si", 0.5, 0.8333, 0.1752], ["Si", 0.5, 0.3333, 0.1752], ["Si", 0.6667, 0.6667, 0.1752], ["Si", 0.8333, 0.0, 0.1752], ["Si", 0.6667, 0.1667, 0.1752], ["Si", 0.8333, 0.5, 0.1752], ["Si", 0.0, 0.8333, 0.1752], ["Si", 0.0, 0.3333, 0.1752], ["C", 1.0, 0.5, 0.1897], ["C", 0.1667, 0.8333, 0.1897], ["C", 0.0, 0.0, 0.1897], ["C", 0.1667, 0.3333, 0.1897], ["C", 0.3333, 0.6667, 0.1897], ["C", 0.3333, 0.1667, 0.1897], ["C", 0.5, 0.5, 0.1897], ["C", 0.6667, 0.8333, 0.1897], ["C", 0.5, 1.0, 0.1897], ["C", 0.6667, 0.3333, 0.1897], ["C", 0.8333, 0.6667, 0.1897], ["C", 0.8333, 0.1667, 0.1897], ["Si", 1.0, 0.5, 0.2336], ["Si", 0.1667, 0.8333, 0.2336], ["Si", 0.0, 0.0, 0.2336], ["Si", 0.1667, 0.3333, 0.2336], ["Si", 0.3333, 0.6667, 0.2336], ["Si", 0.3333, 0.1667, 0.2336], ["Si", 0.5, 0.5, 0.2336], ["Si", 0.6667, 0.8333, 0.2336], ["Si", 0.5, 1.0, 0.2336], ["Si", 0.6667, 0.3333, 0.2336], ["Si", 0.8333, 0.6667, 0.2336], ["Si", 0.8333, 0.1667, 0.2336], ["C", 0.1667, 0.6667, 0.2482], ["C", 0.3333, 0.0, 0.2482], ["C", 0.1667, 0.1667, 0.2482], ["C", 0.3333, 0.5, 0.2482], ["C", 0.5, 0.8333, 0.2482], ["C", 0.5, 0.3333, 0.2482], ["C", 0.6667, 0.6667, 0.2482], ["C", 0.8333, 0.0, 0.2482], ["C", 0.6667, 0.1667, 0.2482], ["C", 0.8333, 0.5, 0.2482], ["C", 0.0, 0.8333, 0.2482], ["C", 0.0, 0.3333, 0.2482], ["H", 0.1667, 0.6667, 0.2731], ["H", 0.3333, 0.0, 0.2731], ["H", 0.1667, 0.1667, 0.2731], ["H", 0.3333, 0.5, 0.2731], ["H", 0.5, 0.8333, 0.2731], ["H", 0.5, 0.3333, 0.2731], ["H", 0.6667, 0.6667, 0.2731], ["H", 0.8333, 0.0, 0.2731], ["H", 0.6667, 0.1667, 0.2731], ["H", 0.8333, 0.5, 0.2731], ["H", 0.0, 0.8333, 0.2731], ["H", 0.0, 0.3333, 0.2731], ["O", 0.0409, 0.8255, 0.732], ["Zr", 0.526, 0.4871, 0.8802], ["O", 0.8118, 0.1684, 0.6749], ["Ti", 0.4771, 0.0018, 0.7579], ["O", 0.1806, 0.5605, 0.8144], ["Ti", 0.493, 0.1816, 0.6984], ["N", 0.8015, 0.3131, 0.7809], ["O", 0.1831, 0.0239, 0.789], ["N", 0.1761, 0.0472, 0.8477], ["O", 0.3022, 0.2527, 0.9003], ["O", 0.3551, 0.8749, 0.7887], ["O", 0.2823, 0.4911, 0.7309], ["Zr", 0.3939, 0.7411, 0.8178], ["O", 0.8604, 0.0331, 0.7872], ["N", 0.3405, 0.16, 0.6753], ["N", 0.3063, 0.8312, 0.8503], ["Ti", 0.7375, 0.0156, 0.8219], ["Ti", 0.6851, 0.5213, 0.7027], ["N", 0.8145, 0.4878, 0.7271], ["N", 0.6661, 0.1669, 0.7296], ["O", 0.3545, 0.6729, 0.9626], ["O", 0.6359, 0.0525, 0.7902], ["N", 0.9848, 0.9702, 0.9602], ["O", 0.8119, 0.1932, 0.8395], ["O", 0.6601, 0.4606, 0.906], ["Zr", 0.1606, 0.6998, 0.8868], ["O", 0.8559, 0.9487, 0.8425], ["O", 0.9707, 0.6526, 0.9087], ["Ti", 0.2103, 0.3963, 0.8164], ["O", 0.3982, 0.5462, 0.8312], ["O", 0.4997, 0.5087, 0.6744], ["N", 0.5317, 0.1117, 0.8468], ["O", 0.1745, 0.1713, 0.7347], ["O", 0.9659, 0.2863, 0.73], ["Ti", 0.3313, 0.5063, 0.6905], ["O", 0.808, 0.6493, 0.6732], ["O", 0.8209, 0.3118, 0.9097], ["O", 0.4863, 0.4874, 0.9621], ["Zr", 0.1518, 0.9908, 0.7023], ["N", 0.9603, 0.7774, 0.843], ["Ti", 0.9739, 0.4615, 0.8003], ["Zr", 0.8406, 0.9934, 0.9299], ["O", 0.0117, 0.0053, 0.674], ["O", 0.1949, 0.9386, 0.9078], ["N", 0.6722, 0.6086, 0.8424], ["O", 0.9769, 0.4719, 0.6738], ["Ti", 0.3266, 0.3476, 0.9387], ["O", 0.7248, 0.6831, 0.734], ["Ti", 0.1522, 0.3223, 0.7486], ["Zr", 0.4936, 0.729, 0.9272], ["Ti", 0.8237, 0.6189, 0.8182], ["O", 0.5, 0.015, 0.9625], ["O", 0.6849, 0.3329, 0.9606], ["Zr", 0.3322, 0.0165, 0.8242], ["O", 0.5233, 0.3448, 0.7268], ["O", 0.1, 0.2847, 0.847], ["N", 0.337, 0.1765, 0.9591], ["Ti", 0.4944, 0.9602, 0.8762], ["O", 0.4737, 0.3385, 0.8423], ["N", 0.1626, 0.3372, 0.9588], ["N", 0.8698, 0.7865, 0.7863], ["N", 0.4857, 0.1849, 0.7866], ["Ti", 0.8065, 0.7888, 0.8679], ["O", 0.9892, 0.4843, 0.9605], ["O", 0.1777, 0.8515, 0.9619], ["O", 0.5743, 0.8762, 0.846], ["O", 0.9869, 0.1903, 0.9047], ["Ti", 0.6438, 0.9836, 0.7031], ["O", 0.1828, 0.3493, 0.6728], ["Ti", 0.8403, 0.3421, 0.7008], ["O", 0.332, 0.6588, 0.6729], ["O", 0.5783, 0.7699, 0.7878], ["Ti", 0.7356, 0.8287, 0.7641], ["Ti", 0.898, 0.6828, 0.7516], ["O", 0.361, 0.7933, 0.9066], ["Ti", 0.811, 0.5011, 0.932], ["N", 0.8447, 0.6567, 0.9589], ["Ti", 0.3441, 0.0263, 0.9396], ["Ti", 0.0039, 0.339, 0.9374], ["Ti", 0.0025, 0.8278, 0.9361], ["Ti", 0.6616, 0.2518, 0.8189], ["O", 0.8502, 0.4513, 0.8327], ["N", 0.0904, 0.482, 0.8904], ["N", 0.6702, 0.3417, 0.6763], ["Ti", 0.9703, 0.3061, 0.8738], ["O", 0.6656, 0.8351, 0.9606], ["O", 0.3534, 0.0543, 0.7328], ["O", 0.5106, 0.0236, 0.6743], ["O", 0.7666, 0.9776, 0.7336], ["O", 0.9844, 0.6158, 0.7826], ["Ti", 0.0036, 0.9362, 0.8177], ["Ti", 0.6615, 0.3485, 0.7575], ["O", 0.1658, 0.8496, 0.6735], ["O", 0.3911, 0.5185, 0.91], ["Ti", 0.1449, 0.071, 0.8871], ["O", 0.6547, 0.8588, 0.6742], ["N", 0.6707, 0.4806, 0.7873], ["Ti", 0.6665, 0.1495, 0.9298], ["N", 0.312, 0.3448, 0.7846], ["N", 0.8404, 0.1686, 0.9586], ["O", 0.0551, 0.3312, 0.7849], ["O", 0.4863, 0.8818, 0.7294], ["Ti", 0.8198, 0.1642, 0.759], ["O", 0.4884, 0.1036, 0.9086], ["Ti", 0.509, 0.46, 0.8112], ["N", 0.6511, 0.9859, 0.909], ["O", 0.6448, 0.7148, 0.896], ["N", 0.94, 0.908, 0.9008], ["Ti", 0.3164, 0.1776, 0.7667]]}, "structure_after_r2scan": {"lattice_angstrom": [[9.228, 5.328, 0.0], [-9.228, 5.328, 0.0], [0.0, 0.0, 43.111]], "sites_fractional": [["Si", 0.9974, 0.4966, 0.6361], ["Si", 0.166, 0.8347, 0.6361], ["Si", 0.0005, 0.9999, 0.6366], ["Si", 0.1668, 0.3326, 0.6348], ["Si", 0.3328, 0.6683, 0.6348], ["Si", 0.3337, 0.1659, 0.636], ["Si", 0.5021, 0.5016, 0.6354], ["Si", 0.6653, 0.8367, 0.6364], ["Si", 0.4998, 0.0032, 0.6359], ["Si", 0.6681, 0.3345, 0.6361], ["Si", 0.8313, 0.6651, 0.6358], ["Si", 0.8301, 0.1656, 0.6367], ["C", 0.1643, 0.6656, 0.6222], ["C", 0.3332, 0.9997, 0.6209], ["C", 0.1669, 0.1665, 0.6214], ["C", 0.3345, 0.5009, 0.6209], ["C", 0.4988, 0.8355, 0.6214], ["C", 0.5009, 0.3347, 0.6217], ["C", 0.6662, 0.6695, 0.6218], ["C", 0.8338, 0.0011, 0.6222], ["C", 0.6667, 0.1678, 0.621], ["C", 0.8337, 0.5002, 0.6211], ["C", 0.998, 0.8323, 0.6216], ["C", 0.9988, 0.3311, 0.6217], ["Si", 0.1658, 0.6664, 0.5777], ["Si", 0.3334, 0.9999, 0.5774], ["Si", 0.1667, 0.1664, 0.5775], ["Si", 0.3339, 0.5001, 0.5771], ["Si", 0.4997, 0.834, 0.5774], ["Si", 0.5002, 0.3334, 0.5775], ["Si", 0.6666, 0.6674, 0.5776], ["Si", 0.8336, 0.0003, 0.5779], ["Si", 0.6667, 0.167, 0.5774], ["Si", 0.8334, 0.4998, 0.5774], ["Si", 0.9994, 0.833, 0.5777], ["Si", 0.9993, 0.3324, 0.5775], ["C", 0.1667, 0.5, 0.5628], ["C", 0.3333, 0.8333, 0.5628], ["C", 0.1667, 1.0, 0.5628], ["C", 0.3333, 0.3333, 0.5628], ["C", 0.5, 0.6667, 0.5628], ["C", 0.5, 0.1667, 0.5628], ["C", 0.6667, 0.5, 0.5628], ["C", 0.8333, 0.8333, 0.5628], ["C", 0.6667, 1.0, 0.5628], ["C", 0.8333, 0.3333, 0.5628], ["C", 0.0, 0.6667, 0.5628], ["C", 0.0, 0.1667, 0.5628], ["Si", 0.1667, 0.5, 0.5189], ["Si", 0.3333, 0.8333, 0.5189], ["Si", 0.1667, 1.0, 0.5189], ["Si", 0.3333, 0.3333, 0.5189], ["Si", 0.5, 0.6667, 0.5189], ["Si", 0.5, 0.1667, 0.5189], ["Si", 0.6667, 0.5, 0.5189], ["Si", 0.8333, 0.8333, 0.5189], ["Si", 0.6667, 1.0, 0.5189], ["Si", 0.8333, 0.3333, 0.5189], ["Si", 0.0, 0.6667, 0.5189], ["Si", 0.0, 0.1667, 0.5189], ["C", 0.1667, 0.6667, 0.5042], ["C", 0.3333, 0.0, 0.5042], ["C", 0.1667, 0.1667, 0.5042], ["C", 0.3333, 0.5, 0.5042], ["C", 0.5, 0.8333, 0.5042], ["C", 0.5, 0.3333, 0.5042], ["C", 0.6667, 0.6667, 0.5042], ["C", 0.8333, 0.0, 0.5042], ["C", 0.6667, 0.1667, 0.5042], ["C", 0.8333, 0.5, 0.5042], ["C", 0.0, 0.8333, 0.5042], ["C", 0.0, 0.3333, 0.5042], ["Si", 0.1667, 0.6667, 0.4604], ["Si", 0.3333, 0.0, 0.4604], ["Si", 0.1667, 0.1667, 0.4604], ["Si", 0.3333, 0.5, 0.4604], ["Si", 0.5, 0.8333, 0.4604], ["Si", 0.5, 0.3333, 0.4604], ["Si", 0.6667, 0.6667, 0.4604], ["Si", 0.8333, 0.0, 0.4604], ["Si", 0.6667, 0.1667, 0.4604], ["Si", 0.8333, 0.5, 0.4604], ["Si", 0.0, 0.8333, 0.4604], ["Si", 0.0, 0.3333, 0.4604], ["C", 1.0, 0.5, 0.446], ["C", 0.1667, 0.8333, 0.446], ["C", 0.0, 0.0, 0.446], ["C", 0.1667, 0.3333, 0.446], ["C", 0.3333, 0.6667, 0.446], ["C", 0.3333, 0.1667, 0.446], ["C", 0.5, 0.5, 0.446], ["C", 0.6667, 0.8333, 0.446], ["C", 0.5, 1.0, 0.446], ["C", 0.6667, 0.3333, 0.446], ["C", 0.8333, 0.6667, 0.446], ["C", 0.8333, 0.1667, 0.446], ["Si", 1.0, 0.5, 0.4021], ["Si", 0.1667, 0.8333, 0.4021], ["Si", 0.0, 0.0, 0.4021], ["Si", 0.1667, 0.3333, 0.4021], ["Si", 0.3333, 0.6667, 0.4021], ["Si", 0.3333, 0.1667, 0.4021], ["Si", 0.5, 0.5, 0.4021], ["Si", 0.6667, 0.8333, 0.4021], ["Si", 0.5, 1.0, 0.4021], ["Si", 0.6667, 0.3333, 0.4021], ["Si", 0.8333, 0.6667, 0.4021], ["Si", 0.8333, 0.1667, 0.4021], ["C", 0.1667, 0.6667, 0.3874], ["C", 0.3333, 0.0, 0.3874], ["C", 0.1667, 0.1667, 0.3874], ["C", 0.3333, 0.5, 0.3874], ["C", 0.5, 0.8333, 0.3874], ["C", 0.5, 0.3333, 0.3874], ["C", 0.6667, 0.6667, 0.3874], ["C", 0.8333, 0.0, 0.3874], ["C", 0.6667, 0.1667, 0.3874], ["C", 0.8333, 0.5, 0.3874], ["C", 0.0, 0.8333, 0.3874], ["C", 0.0, 0.3333, 0.3874], ["H", 0.1667, 0.6667, 0.3626], ["H", 0.3333, 0.0, 0.3626], ["H", 0.1667, 0.1667, 0.3626], ["H", 0.3333, 0.5, 0.3626], ["H", 0.5, 0.8333, 0.3626], ["H", 0.5, 0.3333, 0.3626], ["H", 0.6667, 0.6667, 0.3626], ["H", 0.8333, 0.0, 0.3626], ["H", 0.6667, 0.1667, 0.3626], ["H", 0.8333, 0.5, 0.3626], ["H", 0.0, 0.8333, 0.3626], ["H", 0.0, 0.3333, 0.3626], ["Si", 0.9991, 0.498, 0.9999], ["Si", 0.1682, 0.835, 0.0008], ["Si", 0.9985, 0.9943, 0.9993], ["Si", 0.1657, 0.3323, 0.9994], ["Si", 0.3333, 0.6654, 0.0002], ["Si", 0.3345, 0.1683, 0.0005], ["Si", 0.4976, 0.4994, 0.9996], ["Si", 0.6659, 0.8322, 0.9992], ["Si", 0.5003, 0.0018, 0.0008], ["Si", 0.6689, 0.3335, 0.9988], ["Si", 0.8346, 0.6641, 0.9986], ["Si", 0.8335, 0.1652, 0.9988], ["C", 0.1663, 0.6661, 0.0137], ["C", 0.3342, 0.0009, 0.0151], ["C", 0.1653, 0.165, 0.0139], ["C", 0.3321, 0.4986, 0.0148], ["C", 0.5005, 0.834, 0.0141], ["C", 0.5025, 0.3351, 0.0139], ["C", 0.6668, 0.666, 0.0131], ["C", 0.8325, 0.9982, 0.0138], ["C", 0.6679, 0.1671, 0.0141], ["C", 0.8335, 0.4986, 0.0143], ["C", 0.9998, 0.8302, 0.0149], ["C", 0.9996, 0.332, 0.0142], ["Si", 0.1662, 0.6663, 0.0581], ["Si", 0.3333, 0.0003, 0.0587], ["Si", 0.1661, 0.1662, 0.058], ["Si", 0.3328, 0.4993, 0.0583], ["Si", 0.5004, 0.8336, 0.0582], ["Si", 0.5007, 0.3339, 0.058], ["Si", 0.6668, 0.6665, 0.0577], ["Si", 0.833, 0.9996, 0.0579], ["Si", 0.6672, 0.1669, 0.0581], ["Si", 0.8332, 0.4997, 0.0581], ["Si", 0.9997, 0.8325, 0.0583], ["Si", 0.9998, 0.3328, 0.0582], ["C", 0.1667, 0.5, 0.0729], ["C", 0.3333, 0.8333, 0.0729], ["C", 0.1667, 1.0, 0.0729], ["C", 0.3333, 0.3333, 0.0729], ["C", 0.5, 0.6667, 0.0729], ["C", 0.5, 0.1667, 0.0729], ["C", 0.6667, 0.5, 0.0729], ["C", 0.8333, 0.8333, 0.0729], ["C", 0.6667, 1.0, 0.0729], ["C", 0.8333, 0.3333, 0.0729], ["C", 0.0, 0.6667, 0.0729], ["C", 0.0, 0.1667, 0.0729], ["Si", 0.1667, 0.5, 0.1168], ["Si", 0.3333, 0.8333, 0.1168], ["Si", 0.1667, 1.0, 0.1168], ["Si", 0.3333, 0.3333, 0.1168], ["Si", 0.5, 0.6667, 0.1168], ["Si", 0.5, 0.1667, 0.1168], ["Si", 0.6667, 0.5, 0.1168], ["Si", 0.8333, 0.8333, 0.1168], ["Si", 0.6667, 1.0, 0.1168], ["Si", 0.8333, 0.3333, 0.1168], ["Si", 0.0, 0.6667, 0.1168], ["Si", 0.0, 0.1667, 0.1168], ["C", 0.1667, 0.6667, 0.1314], ["C", 0.3333, 0.0, 0.1314], ["C", 0.1667, 0.1667, 0.1314], ["C", 0.3333, 0.5, 0.1314], ["C", 0.5, 0.8333, 0.1314], ["C", 0.5, 0.3333, 0.1314], ["C", 0.6667, 0.6667, 0.1314], ["C", 0.8333, 0.0, 0.1314], ["C", 0.6667, 0.1667, 0.1314], ["C", 0.8333, 0.5, 0.1314], ["C", 0.0, 0.8333, 0.1314], ["C", 0.0, 0.3333, 0.1314], ["Si", 0.1667, 0.6667, 0.1752], ["Si", 0.3333, 0.0, 0.1752], ["Si", 0.1667, 0.1667, 0.1752], ["Si", 0.3333, 0.5, 0.1752], ["Si", 0.5, 0.8333, 0.1752], ["Si", 0.5, 0.3333, 0.1752], ["Si", 0.6667, 0.6667, 0.1752], ["Si", 0.8333, 0.0, 0.1752], ["Si", 0.6667, 0.1667, 0.1752], ["Si", 0.8333, 0.5, 0.1752], ["Si", 0.0, 0.8333, 0.1752], ["Si", 0.0, 0.3333, 0.1752], ["C", 1.0, 0.5, 0.1897], ["C", 0.1667, 0.8333, 0.1897], ["C", 0.0, 0.0, 0.1897], ["C", 0.1667, 0.3333, 0.1897], ["C", 0.3333, 0.6667, 0.1897], ["C", 0.3333, 0.1667, 0.1897], ["C", 0.5, 0.5, 0.1897], ["C", 0.6667, 0.8333, 0.1897], ["C", 0.5, 1.0, 0.1897], ["C", 0.6667, 0.3333, 0.1897], ["C", 0.8333, 0.6667, 0.1897], ["C", 0.8333, 0.1667, 0.1897], ["Si", 1.0, 0.5, 0.2336], ["Si", 0.1667, 0.8333, 0.2336], ["Si", 0.0, 0.0, 0.2336], ["Si", 0.1667, 0.3333, 0.2336], ["Si", 0.3333, 0.6667, 0.2336], ["Si", 0.3333, 0.1667, 0.2336], ["Si", 0.5, 0.5, 0.2336], ["Si", 0.6667, 0.8333, 0.2336], ["Si", 0.5, 1.0, 0.2336], ["Si", 0.6667, 0.3333, 0.2336], ["Si", 0.8333, 0.6667, 0.2336], ["Si", 0.8333, 0.1667, 0.2336], ["C", 0.1667, 0.6667, 0.2482], ["C", 0.3333, 0.0, 0.2482], ["C", 0.1667, 0.1667, 0.2482], ["C", 0.3333, 0.5, 0.2482], ["C", 0.5, 0.8333, 0.2482], ["C", 0.5, 0.3333, 0.2482], ["C", 0.6667, 0.6667, 0.2482], ["C", 0.8333, 0.0, 0.2482], ["C", 0.6667, 0.1667, 0.2482], ["C", 0.8333, 0.5, 0.2482], ["C", 0.0, 0.8333, 0.2482], ["C", 0.0, 0.3333, 0.2482], ["H", 0.1667, 0.6667, 0.2731], ["H", 0.3333, 0.0, 0.2731], ["H", 0.1667, 0.1667, 0.2731], ["H", 0.3333, 0.5, 0.2731], ["H", 0.5, 0.8333, 0.2731], ["H", 0.5, 0.3333, 0.2731], ["H", 0.6667, 0.6667, 0.2731], ["H", 0.8333, 0.0, 0.2731], ["H", 0.6667, 0.1667, 0.2731], ["H", 0.8333, 0.5, 0.2731], ["H", 0.0, 0.8333, 0.2731], ["H", 0.0, 0.3333, 0.2731], ["O", 0.0492, 0.8154, 0.732], ["Zr", 0.5373, 0.4967, 0.8749], ["O", 0.8131, 0.1641, 0.6753], ["Ti", 0.4803, 0.9899, 0.7572], ["O", 0.1706, 0.5483, 0.8208], ["Ti", 0.4917, 0.1731, 0.6987], ["N", 0.7904, 0.2912, 0.7861], ["O", 0.1895, 0.0299, 0.7881], ["N", 0.1853, 0.0416, 0.845], ["O", 0.2719, 0.2082, 0.9031], ["O", 0.3538, 0.8634, 0.7892], ["O", 0.2844, 0.4905, 0.7308], ["Zr", 0.3854, 0.735, 0.8207], ["O", 0.8751, 0.0526, 0.7902], ["N", 0.3415, 0.1565, 0.6758], ["N", 0.3079, 0.8262, 0.8518], ["Ti", 0.745, 0.0475, 0.8229], ["Ti", 0.6873, 0.5049, 0.7015], ["N", 0.818, 0.4785, 0.7278], ["N", 0.6663, 0.1604, 0.7304], ["O", 0.3428, 0.667, 0.9627], ["O", 0.632, 0.0059, 0.7841], ["N", 0.9847, 0.9678, 0.96], ["O", 0.8582, 0.2262, 0.8422], ["O", 0.6649, 0.4687, 0.9033], ["Zr", 0.1758, 0.6945, 0.8898], ["O", 0.8652, 0.9746, 0.8431], ["O", 0.9791, 0.6466, 0.9095], ["Ti", 0.2221, 0.3934, 0.8166], ["O", 0.3983, 0.5436, 0.8346], ["O", 0.5003, 0.5042, 0.6749], ["N", 0.5535, 0.1115, 0.8439], ["O", 0.1783, 0.1739, 0.7353], ["O", 0.9644, 0.2862, 0.731], ["Ti", 0.3324, 0.5049, 0.6904], ["O", 0.8087, 0.6424, 0.6734], ["O", 0.823, 0.3268, 0.9129], ["O", 0.4804, 0.4967, 0.9612], ["Zr", 0.154, 0.986, 0.7022], ["N", 0.9575, 0.7947, 0.8427], ["Ti", 0.9635, 0.4484, 0.8045], ["Zr", 0.8391, 0.9904, 0.9305], ["O", 0.0136, 0.0021, 0.6744], ["O", 0.1945, 0.9169, 0.9071], ["N", 0.6802, 0.6322, 0.8388], ["O", 0.979, 0.4694, 0.6741], ["Ti", 0.3182, 0.3279, 0.938], ["O", 0.7338, 0.6804, 0.7338], ["Ti", 0.1516, 0.323, 0.7485], ["Zr", 0.4833, 0.6831, 0.9303], ["Ti", 0.8414, 0.6373, 0.8176], ["O", 0.4971, 0.0167, 0.9623], ["O", 0.6813, 0.335, 0.9605], ["Zr", 0.3383, 0.0093, 0.8225], ["O", 0.5273, 0.3373, 0.7276], ["O", 0.1361, 0.2758, 0.8488], ["N", 0.3406, 0.1758, 0.9603], ["Ti", 0.5142, 0.9636, 0.8786], ["O", 0.5138, 0.3553, 0.8385], ["N", 0.1638, 0.3327, 0.9585], ["N", 0.8808, 0.7972, 0.7846], ["N", 0.4901, 0.1783, 0.7859], ["Ti", 0.8004, 0.8051, 0.8654], ["O", 0.9941, 0.4851, 0.9614], ["O", 0.1792, 0.854, 0.9623], ["O", 0.5847, 0.8795, 0.8434], ["O", 0.9842, 0.1854, 0.9061], ["Ti", 0.6503, 0.9795, 0.7025], ["O", 0.1832, 0.3475, 0.6731], ["Ti", 0.8487, 0.3385, 0.7013], ["O", 0.3337, 0.6577, 0.673], ["O", 0.564, 0.695, 0.7846], ["Ti", 0.7333, 0.8115, 0.7619], ["Ti", 0.9052, 0.6753, 0.7512], ["O", 0.384, 0.7797, 0.9059], ["Ti", 0.8107, 0.4988, 0.9299], ["N", 0.8463, 0.6553, 0.9587], ["Ti", 0.3449, 0.0272, 0.939], ["Ti", 0.012, 0.3505, 0.9362], ["Ti", 0.0001, 0.8201, 0.9368], ["Ti", 0.636, 0.2864, 0.823], ["O", 0.8421, 0.4646, 0.8342], ["N", 0.0995, 0.4716, 0.8956], ["N", 0.6705, 0.3367, 0.6768], ["Ti", 0.0053, 0.298, 0.8728], ["O", 0.6601, 0.829, 0.9601], ["O", 0.3561, 0.0494, 0.7323], ["O", 0.5133, 0.0209, 0.6744], ["O", 0.772, 0.9709, 0.734], ["O", 0.9802, 0.6055, 0.7847], ["Ti", 0.0083, 0.9564, 0.8161], ["Ti", 0.6633, 0.3361, 0.7586], ["O", 0.1672, 0.8469, 0.6735], ["O", 0.3886, 0.488, 0.9073], ["Ti", 0.1371, 0.0381, 0.8855], ["O", 0.6573, 0.8538, 0.6741], ["N", 0.6766, 0.484, 0.7858], ["Ti", 0.6753, 0.1606, 0.9308], ["N", 0.3265, 0.3524, 0.7847], ["N", 0.8339, 0.1646, 0.9583], ["O", 0.069, 0.3429, 0.7858], ["O", 0.4911, 0.8738, 0.728], ["Ti", 0.8143, 0.1538, 0.7599], ["O", 0.4865, 0.0957, 0.9076], ["Ti", 0.5371, 0.5185, 0.8038], ["N", 0.6733, 0.0129, 0.9052], ["O", 0.6378, 0.7161, 0.8947], ["N", 0.9346, 0.8967, 0.9012], ["Ti", 0.3239, 0.1833, 0.7661]]}, "definitions": "The barrier for holes is the channel's valence edge less the insulator's, and that for electrons is the insulator's conduction edge less the channel's. By our own rule, the glass's valence edge passes over one filled level for every 20 anions, which in oxides usually puts it 0.2 to 0.7 eV under the highest, and with nitrogen can put it further. Its conduction edge passes over up to as many empty levels that are spread over fewer than ten atoms.", "run_times": ["r²SCAN and HSE06 on the channel's crystal (8 atoms): 8 s on 16 vCPUs (Intel Xeon).", "melt, quench and vibrations of the glass with PET-MAD, 6 runs (107 atoms): 1,417 to 2,162 s each on 4 vCPUs (AMD EPYC).", "r²SCAN relaxation of the glass in the DFT code, 6 runs (107 atoms): 285 to 845 s each on 16 vCPUs (Intel Xeon).", "levels of the glass in the DFT code, once with HSE06 and twice with dielectric-dependent PBE0, 6 runs (107 atoms): 449 to 634 s each on 16 vCPUs (Intel Xeon).", "melt and quench of the insulator on the channel with PET-MAD, 10 runs (277 atoms): 744 to 2,026 s each on 16 vCPUs (AMD EPYC).", "r²SCAN relaxation of the stack in the DFT code, 10 runs (373 atoms): 238 to 702 s each on 16 vCPUs (Intel Xeon)."]}